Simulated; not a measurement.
{"material": "amorphous B₀.₈Ga₀.₂O₁.₅ on GaN", "family": "amorphous insulators on GaN and silicon carbide", "design": {"channel": "GaN", "host": "B", "guest": "Ga", "share": 0.2, "nitrogen": 0}, "what": "one periodic stack of amorphous B₀.₈Ga₀.₂O₁.₅ and GaN(0001), with two interfaces", "formula": "Ga131B43H18N120O90", "method": "Quenched from the melt with the learned potential PET-MAD, and partly relaxed in r²SCAN with the channel's inner planes held. The barriers use this stack's line-up, HSE06 edges for the channel, and dielectric-dependent PBE0 edges for the vibrating glass. The channel is two mirrored halves, whose backs are capped with hydrogen and face each other across a gap.", "check_against_measurements": {"summary": "Barriers for holes were compared with 18 photoemission values from three groups, mostly of simple oxides on GaN. A change of insulator within one group's values was 0.63 eV off, against 1.03 eV for predicting no change, but among the metal oxides alone it was hardly better than predicting no change. Barriers for electrons failed the same check (1.6 eV off, no better than no change), and oxynitrides, the interface's own dipole and the other properties are unchecked.", "properties": {"barrier for holes": {"bar": "missed, with an error in a change of 0.63 eV, where 0.5 was allowed and predicting no change gives 1.03", "least_change_taken_as_resolved": "0.65 eV"}}, "failed": {"barrier for electrons": "an error in a change of 1.63 eV, against a bar of 0.50 and 1.60 for predicting no change"}}, "known_limit": "Against 12 measured cases on GaN and SiC, ten of this method's conduction edges were within about 0.8 eV, as often high as low. MgO's was about 3 eV too low, and that of an oxide of Al and Ti 1.5 eV too high. So a change in the barrier for electrons between insulators was no better than predicting none.", "caveats": ["By our own rule, a cell is partly crystallised if its cations' strongest Bragg peak is over half a perfect crystal's. Glassy ones have 0.15 to 0.4 of it, and some lie between.", "The hybrid's gaps of these glasses can miss those of real films by about 2 eV either way. Silica's is 9.9 eV against a measured 8.9 (Afanas'ev and Stesmans, 2000), and MgO's barriers on GaN are 2.3 eV for holes and 0.1 for electrons, against a measured 1.2 and 2.8 (Supardan and colleagues, 2019)."], "quench_ps": 13.8, "partly_crystallised": false, "strongest_bragg_peak_of_the_cations": 0.2, "barriers_ev": {"electrons": 3.386, "holes": 1.977}, "r2scan_gap_at_one_k_point_ev": 2.198, "largest_force_left_ev_angstrom": 0.224, "structure_from_learned_potential": {"lattice_angstrom": [[9.567, 5.524, 0.0], [-9.567, 5.524, 0.0], [0.0, 0.0, 49.787]], "sites_fractional": [["Ga", 0.0003, 0.4943, 0.5625], ["Ga", 0.1717, 0.8309, 0.5634], ["Ga", 0.9975, 0.0012, 0.5648], ["Ga", 0.1655, 0.3373, 0.5631], ["Ga", 0.346, 0.6713, 0.563], ["Ga", 0.3326, 0.1723, 0.5645], ["Ga", 0.5007, 0.4982, 0.5615], ["Ga", 0.6524, 0.8264, 0.5625], ["Ga", 0.496, 0.0036, 0.5626], ["Ga", 0.6666, 0.3314, 0.5623], ["Ga", 0.8312, 0.672, 0.5621], ["Ga", 0.8278, 0.1605, 0.5628], ["N", 0.1683, 0.659, 0.5507], ["N", 0.33, 0.0052, 0.551], ["N", 0.1643, 0.1693, 0.5512], ["N", 0.3356, 0.5008, 0.5502], ["N", 0.495, 0.8405, 0.5488], ["N", 0.5023, 0.3324, 0.55], ["N", 0.6651, 0.6654, 0.549], ["N", 0.8257, 0.992, 0.5513], ["N", 0.6662, 0.168, 0.5488], ["N", 0.8351, 0.5027, 0.5522], ["N", 0.0039, 0.8354, 0.5518], ["N", 0.9944, 0.3265, 0.55], ["Ga", 0.1672, 0.6656, 0.5114], ["Ga", 0.3334, 0.0013, 0.5117], ["Ga", 0.1665, 0.167, 0.5119], ["Ga", 0.3334, 0.5003, 0.511], ["Ga", 0.4993, 0.8344, 0.5105], ["Ga", 0.5001, 0.3325, 0.511], ["Ga", 0.6664, 0.6666, 0.5106], ["Ga", 0.8324, 0.9989, 0.5117], ["Ga", 0.6667, 0.1666, 0.5107], ["Ga", 0.8334, 0.5001, 0.5116], ["Ga", 0.0012, 0.8345, 0.5119], ["Ga", 0.9991, 0.3319, 0.5111], ["N", 0.0, 0.5, 0.4985], ["N", 0.1667, 0.8333, 0.4985], ["N", 0.0, 0.0, 0.4985], ["N", 0.1667, 0.3333, 0.4985], ["N", 0.3333, 0.6667, 0.4985], ["N", 0.3333, 0.1667, 0.4985], ["N", 0.5, 0.5, 0.4985], ["N", 0.6667, 0.8333, 0.4985], ["N", 0.5, 0.0, 0.4985], ["N", 0.6667, 0.3333, 0.4985], ["N", 0.8333, 0.6667, 0.4985], ["N", 0.8333, 0.1667, 0.4985], ["Ga", 0.0, 0.5, 0.4592], ["Ga", 0.1667, 0.8333, 0.4592], ["Ga", 0.0, 0.0, 0.4592], ["Ga", 0.1667, 0.3333, 0.4592], ["Ga", 0.3333, 0.6667, 0.4592], ["Ga", 0.3333, 0.1667, 0.4592], ["Ga", 0.5, 0.5, 0.4592], ["Ga", 0.6667, 0.8333, 0.4592], ["Ga", 0.5, 0.0, 0.4592], ["Ga", 0.6667, 0.3333, 0.4592], ["Ga", 0.8333, 0.6667, 0.4592], ["Ga", 0.8333, 0.1667, 0.4592], ["N", 0.1667, 0.6667, 0.4464], ["N", 0.3333, 1.0, 0.4464], ["N", 0.1667, 0.1667, 0.4464], ["N", 0.3333, 0.5, 0.4464], ["N", 0.5, 0.8333, 0.4464], ["N", 0.5, 0.3333, 0.4464], ["N", 0.6667, 0.6667, 0.4464], ["N", 0.8333, 1.0, 0.4464], ["N", 0.6667, 0.1667, 0.4464], ["N", 0.8333, 0.5, 0.4464], ["N", 0.0, 0.8333, 0.4464], ["N", 1.0, 0.3333, 0.4464], ["Ga", 0.1667, 0.6667, 0.4071], ["Ga", 0.3333, 1.0, 0.4071], ["Ga", 0.1667, 0.1667, 0.4071], ["Ga", 0.3333, 0.5, 0.4071], ["Ga", 0.5, 0.8333, 0.4071], ["Ga", 0.5, 0.3333, 0.4071], ["Ga", 0.6667, 0.6667, 0.4071], ["Ga", 0.8333, 1.0, 0.4071], ["Ga", 0.6667, 0.1667, 0.4071], ["Ga", 0.8333, 0.5, 0.4071], ["Ga", 0.0, 0.8333, 0.4071], ["Ga", 1.0, 0.3333, 0.4071], ["N", 0.0, 0.5, 0.3942], ["N", 0.1667, 0.8333, 0.3942], ["N", 0.0, 0.0, 0.3942], ["N", 0.1667, 0.3333, 0.3942], ["N", 0.3333, 0.6667, 0.3942], ["N", 0.3333, 0.1667, 0.3942], ["N", 0.5, 0.5, 0.3942], ["N", 0.6667, 0.8333, 0.3942], ["N", 0.5, 0.0, 0.3942], ["N", 0.6667, 0.3333, 0.3942], ["N", 0.8333, 0.6667, 0.3942], ["N", 0.8333, 0.1667, 0.3942], ["Ga", 0.0, 0.5, 0.3549], ["Ga", 0.1667, 0.8333, 0.3549], ["Ga", 0.0, 0.0, 0.3549], ["Ga", 0.1667, 0.3333, 0.3549], ["Ga", 0.3333, 0.6667, 0.3549], ["Ga", 0.3333, 0.1667, 0.3549], ["Ga", 0.5, 0.5, 0.3549], ["Ga", 0.6667, 0.8333, 0.3549], ["Ga", 0.5, 0.0, 0.3549], ["Ga", 0.6667, 0.3333, 0.3549], ["Ga", 0.8333, 0.6667, 0.3549], ["Ga", 0.8333, 0.1667, 0.3549], ["N", 0.1667, 0.6667, 0.342], ["N", 0.3333, 1.0, 0.342], ["N", 0.1667, 0.1667, 0.342], ["N", 0.3333, 0.5, 0.342], ["N", 0.5, 0.8333, 0.342], ["N", 0.5, 0.3333, 0.342], ["N", 0.6667, 0.6667, 0.342], ["N", 0.8333, 1.0, 0.342], ["N", 0.6667, 0.1667, 0.342], ["N", 0.8333, 0.5, 0.342], ["N", 0.0, 0.8333, 0.342], ["N", 1.0, 0.3333, 0.342], ["H", 0.3333, 1.0, 0.3215], ["H", 0.1667, 0.1667, 0.3215], ["H", 0.3333, 0.5, 0.3215], ["H", 0.5, 0.8333, 0.3215], ["H", 0.6667, 0.6667, 0.3215], ["H", 0.6667, 0.1667, 0.3215], ["H", 0.8333, 0.5, 0.3215], ["H", 0.0, 0.8333, 0.3215], ["H", 1.0, 0.3333, 0.3215], ["Ga", 0.9967, 0.5051, 0.9987], ["Ga", 0.179, 0.8282, 0.9995], ["Ga", 0.0038, 0.9932, 0.0019], ["Ga", 0.1647, 0.3347, 0.0001], ["Ga", 0.3315, 0.6822, 0.0002], ["Ga", 0.3296, 0.1675, 0.0013], ["Ga", 0.5042, 0.5057, 0.9987], ["Ga", 0.6718, 0.8397, 0.999], ["Ga", 0.4808, 0.9758, 0.9989], ["Ga", 0.6531, 0.32, 0.0027], ["Ga", 0.8468, 0.6618, 0.9998], ["Ga", 0.839, 0.1622, 0.0014], ["N", 0.1585, 0.657, 0.0147], ["N", 0.3336, 0.0059, 0.0137], ["N", 0.1658, 0.1707, 0.0133], ["N", 0.3334, 0.5064, 0.0099], ["N", 0.506, 0.8287, 0.0146], ["N", 0.4965, 0.3368, 0.0135], ["N", 0.6778, 0.6718, 0.0102], ["N", 0.8379, 0.9978, 0.0139], ["N", 0.6604, 0.1524, 0.0105], ["N", 0.8211, 0.4829, 0.0138], ["N", 0.0094, 0.8293, 0.0134], ["N", 0.9973, 0.3343, 0.0123], ["Ga", 0.1654, 0.6655, 0.0528], ["Ga", 0.3331, 0.0003, 0.0523], ["Ga", 0.1666, 0.1674, 0.0524], ["Ga", 0.3336, 0.5016, 0.051], ["Ga", 0.501, 0.8329, 0.0527], ["Ga", 0.4994, 0.3343, 0.0525], ["Ga", 0.6689, 0.6682, 0.0509], ["Ga", 0.8334, 0.999, 0.0526], ["Ga", 0.6654, 0.1636, 0.0515], ["Ga", 0.8326, 0.4981, 0.0524], ["Ga", 0.0018, 0.8325, 0.0522], ["Ga", 0.9999, 0.3343, 0.0518], ["N", 0.0, 0.5, 0.065], ["N", 0.1667, 0.8333, 0.065], ["N", 0.0, 0.0, 0.065], ["N", 0.1667, 0.3333, 0.065], ["N", 0.3333, 0.6667, 0.065], ["N", 0.3333, 0.1667, 0.065], ["N", 0.5, 0.5, 0.065], ["N", 0.6667, 0.8333, 0.065], ["N", 0.5, 0.0, 0.065], ["N", 0.6667, 0.3333, 0.065], ["N", 0.8333, 0.6667, 0.065], ["N", 0.8333, 0.1667, 0.065], ["Ga", 0.0, 0.5, 0.1043], ["Ga", 0.1667, 0.8333, 0.1043], ["Ga", 0.0, 0.0, 0.1043], ["Ga", 0.1667, 0.3333, 0.1043], ["Ga", 0.3333, 0.6667, 0.1043], ["Ga", 0.3333, 0.1667, 0.1043], ["Ga", 0.5, 0.5, 0.1043], ["Ga", 0.6667, 0.8333, 0.1043], ["Ga", 0.5, 0.0, 0.1043], ["Ga", 0.6667, 0.3333, 0.1043], ["Ga", 0.8333, 0.6667, 0.1043], ["Ga", 0.8333, 0.1667, 0.1043], ["N", 0.1667, 0.6667, 0.1172], ["N", 0.3333, 1.0, 0.1172], ["N", 0.1667, 0.1667, 0.1172], ["N", 0.3333, 0.5, 0.1172], ["N", 0.5, 0.8333, 0.1172], ["N", 0.5, 0.3333, 0.1172], ["N", 0.6667, 0.6667, 0.1172], ["N", 0.8333, 1.0, 0.1172], ["N", 0.6667, 0.1667, 0.1172], ["N", 0.8333, 0.5, 0.1172], ["N", 0.0, 0.8333, 0.1172], ["N", 1.0, 0.3333, 0.1172], ["Ga", 0.1667, 0.6667, 0.1565], ["Ga", 0.3333, 1.0, 0.1565], ["Ga", 0.1667, 0.1667, 0.1565], ["Ga", 0.3333, 0.5, 0.1565], ["Ga", 0.5, 0.8333, 0.1565], ["Ga", 0.5, 0.3333, 0.1565], ["Ga", 0.6667, 0.6667, 0.1565], ["Ga", 0.8333, 1.0, 0.1565], ["Ga", 0.6667, 0.1667, 0.1565], ["Ga", 0.8333, 0.5, 0.1565], ["Ga", 0.0, 0.8333, 0.1565], ["Ga", 1.0, 0.3333, 0.1565], ["N", 0.0, 0.5, 0.1694], ["N", 0.1667, 0.8333, 0.1694], ["N", 0.0, 0.0, 0.1694], ["N", 0.1667, 0.3333, 0.1694], ["N", 0.3333, 0.6667, 0.1694], ["N", 0.3333, 0.1667, 0.1694], ["N", 0.5, 0.5, 0.1694], ["N", 0.6667, 0.8333, 0.1694], ["N", 0.5, 0.0, 0.1694], ["N", 0.6667, 0.3333, 0.1694], ["N", 0.8333, 0.6667, 0.1694], ["N", 0.8333, 0.1667, 0.1694], ["Ga", 0.0, 0.5, 0.2087], ["Ga", 0.1667, 0.8333, 0.2087], ["Ga", 0.0, 0.0, 0.2087], ["Ga", 0.1667, 0.3333, 0.2087], ["Ga", 0.3333, 0.6667, 0.2087], ["Ga", 0.3333, 0.1667, 0.2087], ["Ga", 0.5, 0.5, 0.2087], ["Ga", 0.6667, 0.8333, 0.2087], ["Ga", 0.5, 0.0, 0.2087], ["Ga", 0.6667, 0.3333, 0.2087], ["Ga", 0.8333, 0.6667, 0.2087], ["Ga", 0.8333, 0.1667, 0.2087], ["N", 0.1667, 0.6667, 0.2215], ["N", 0.3333, 1.0, 0.2215], ["N", 0.1667, 0.1667, 0.2215], ["N", 0.3333, 0.5, 0.2215], ["N", 0.5, 0.8333, 0.2215], ["N", 0.5, 0.3333, 0.2215], ["N", 0.6667, 0.6667, 0.2215], ["N", 0.8333, 1.0, 0.2215], ["N", 0.6667, 0.1667, 0.2215], ["N", 0.8333, 0.5, 0.2215], ["N", 0.0, 0.8333, 0.2215], ["N", 1.0, 0.3333, 0.2215], ["H", 0.3333, 1.0, 0.242], ["H", 0.1667, 0.1667, 0.242], ["H", 0.3333, 0.5, 0.242], ["H", 0.5, 0.8333, 0.242], ["H", 0.6667, 0.6667, 0.242], ["H", 0.6667, 0.1667, 0.242], ["H", 0.8333, 0.5, 0.242], ["H", 0.0, 0.8333, 0.242], ["H", 1.0, 0.3333, 0.242], ["O", 0.2342, 0.2403, 0.8495], ["B", 0.5092, 0.5494, 0.8894], ["B", 0.135, 0.6573, 0.7583], ["O", 0.0461, 0.1021, 0.9129], ["B", 0.0595, 0.3493, 0.8958], ["B", 0.5074, 0.4837, 0.937], ["B", 0.5743, 0.9274, 0.695], ["O", 0.2357, 0.1486, 0.7425], ["O", 0.1205, 0.2319, 0.7134], ["O", 0.1711, 0.6986, 0.638], ["O", 0.129, 0.3108, 0.9612], ["O", 0.329, 0.8279, 0.9776], ["B", 0.3749, 0.1089, 0.6662], ["O", 0.6723, 0.0234, 0.6781], ["O", 0.7939, 0.4541, 0.7506], ["O", 0.6403, 0.6842, 0.6488], ["B", 0.4046, 0.3422, 0.6126], ["O", 0.2114, 0.0821, 0.8855], ["B", 0.1119, 0.2814, 0.6892], ["O", 0.2102, 0.018, 0.8182], ["O", 0.5485, 0.4621, 0.8784], ["B", 0.5262, 0.3692, 0.8586], ["B", 0.1419, 0.1252, 0.7221], ["B", 0.6638, 0.154, 0.6007], ["O", 0.7026, 0.6007, 0.7637], ["O", 0.6826, 0.4181, 0.7922], ["B", 0.8807, 0.6602, 0.6162], ["B", 0.0933, 0.5913, 0.7107], ["B", 0.2621, 0.775, 0.8945], ["Ga", 0.1722, 0.7723, 0.6699], ["O", 0.9871, 0.2726, 0.6816], ["O", 0.6772, 0.2933, 0.601], ["O", 0.2394, 0.7907, 0.7555], ["O", 0.8319, 0.5573, 0.6346], ["O", 0.4466, 0.8029, 0.8545], ["O", 0.0412, 0.2758, 0.8431], ["B", 0.8884, 0.7491, 0.6873], ["O", 0.7982, 0.3474, 0.9387], ["O", 0.8428, 0.6627, 0.7077], ["O", 0.1453, 0.2355, 0.7937], ["O", 0.6007, 0.4246, 0.7103], ["O", 0.8298, 0.8259, 0.6776], ["B", 0.5686, 0.373, 0.8087], ["B", 0.7784, 0.7399, 0.7649], ["O", 0.1789, 0.7728, 0.9147], ["O", 0.0525, 0.3687, 0.6381], ["O", 0.3845, 0.3671, 0.6386], ["O", 0.0647, 0.6011, 0.7818], ["O", 0.9979, 0.0328, 0.6001], ["B", 0.1472, 0.7506, 0.6155], ["O", 0.4656, 0.204, 0.7312], ["O", 0.1749, 0.4073, 0.5973], ["B", 0.5185, 0.4767, 0.7212], ["B", 0.1484, 0.2898, 0.8586], ["B", 0.2927, 0.1813, 0.868], ["O", 0.3658, 0.9303, 0.8287], ["Ga", 0.099, 0.9899, 0.6737], ["Ga", 0.8272, 0.4944, 0.7153], ["O", 0.98, 0.519, 0.695], ["Ga", 0.6061, 0.6487, 0.6142], ["B", 0.0979, 0.0219, 0.9028], ["B", 0.1126, 0.6545, 0.8076], ["O", 0.5895, 0.2708, 0.9641], ["B", 0.0215, 0.1917, 0.7815], ["O", 0.691, 0.2826, 0.7076], ["B", 0.512, 0.7004, 0.7157], ["O", 0.4742, 0.6251, 0.8727], ["O", 0.8621, 0.3242, 0.8362], ["O", 0.0371, 0.8825, 0.9078], ["O", 0.935, 0.6403, 0.9146], ["B", 0.4196, 0.7107, 0.8752], ["O", 0.4902, 0.3528, 0.9314], ["O", 0.824, 0.2973, 0.6536], ["O", 0.7887, 0.1571, 0.5994], ["O", 0.7544, 0.8405, 0.7525], ["O", 0.9519, 0.0693, 0.7664], ["O", 0.5101, 0.1665, 0.6608], ["O", 0.3345, 0.7032, 0.8963], ["Ga", 0.9921, 0.3906, 0.8084], ["O", 0.3416, 0.2183, 0.6002], ["O", 0.5213, 0.5306, 0.9625], ["O", 0.2708, 0.8462, 0.8714], ["O", 0.9487, 0.6335, 0.9727], ["O", 0.9416, 0.32, 0.8817], ["O", 0.0139, 0.9794, 0.9662], ["O", 0.4073, 0.3859, 0.7364], ["B", 0.3703, 0.2479, 0.7381], ["O", 0.2139, 0.7063, 0.7], ["B", 0.0509, 0.7679, 0.912], ["O", 0.6387, 0.1013, 0.9476], ["O", 0.0184, 0.7448, 0.6094], ["O", 0.0881, 0.5626, 0.7372], ["B", 0.9605, 0.9963, 0.6259], ["O", 0.4296, 0.229, 0.864], ["O", 0.0826, 0.0015, 0.7092], ["O", 0.2686, 0.9704, 0.6669], ["O", 0.9023, 0.829, 0.7789], ["O", 0.3434, 0.1924, 0.9646], ["O", 0.3125, 0.1907, 0.6725], ["O", 0.5018, 0.4668, 0.5992], ["B", 0.2383, 0.9145, 0.8201], ["Ga", 0.2617, 0.1918, 0.8094], ["B", 0.7624, 0.8045, 0.6536], ["O", 0.1358, 0.7823, 0.8137], ["O", 0.9878, 0.4577, 0.6011], ["B", 0.7295, 0.4917, 0.7689], ["O", 0.5976, 0.4087, 0.8354], ["O", 0.6492, 0.9055, 0.9652], ["O", 0.567, 0.801, 0.6961], ["O", 0.9593, 0.2715, 0.782], ["B", 0.0877, 0.3963, 0.9484], ["O", 0.4835, 0.9572, 0.7087], ["O", 0.2251, 0.3456, 0.6721], ["B", 0.4668, 0.2689, 0.953], ["O", 0.4386, 0.3001, 0.7984], ["O", 0.0591, 0.4877, 0.9617], ["O", 0.1712, 0.3483, 0.8834], ["Ga", 0.0145, 0.1158, 0.9479], ["Ga", 0.3584, 0.812, 0.7289], ["O", 0.5357, 0.0438, 0.5983], ["O", 0.5096, 0.5668, 0.9165], ["B", 0.7129, 0.0386, 0.9569], ["B", 0.8796, 0.9309, 0.7665], ["B", 0.5803, 0.2951, 0.7173], ["B", 0.0749, 0.4092, 0.612], ["Ga", 0.8276, 0.4009, 0.6236], ["O", 0.5504, 0.6016, 0.7124], ["O", 0.8562, 0.1323, 0.9619], ["O", 0.2425, 0.8099, 0.5957], ["Ga", 0.9292, 0.5334, 0.9419], ["O", 0.7864, 0.6729, 0.5991], ["O", 0.0684, 0.3892, 0.9216], ["O", 0.8231, 0.8939, 0.6318], ["Ga", 0.6642, 0.1786, 0.6768], ["O", 0.0138, 0.7893, 0.6728], ["O", 0.0582, 0.0623, 0.6455], ["O", 0.4223, 0.6926, 0.7347], ["B", 0.3073, 0.3013, 0.6606], ["B", 0.9579, 0.3136, 0.6582], ["B", 0.3637, 0.8615, 0.8513], ["O", 0.1151, 0.5582, 0.824], ["B", 0.9388, 0.3056, 0.8542], ["B", 0.6829, 0.2429, 0.9484], ["O", 0.5352, 0.7255, 0.591]]}, "structure_after_r2scan": {"lattice_angstrom": [[9.567, 5.524, 0.0], [-9.567, 5.524, 0.0], [0.0, 0.0, 49.787]], "sites_fractional": [["Ga", 0.9995, 0.4904, 0.5618], ["Ga", 0.1646, 0.8241, 0.5637], ["Ga", 0.0002, 0.0017, 0.5649], ["Ga", 0.1688, 0.337, 0.5632], ["Ga", 0.3332, 0.6762, 0.5638], ["Ga", 0.3356, 0.1743, 0.5654], ["Ga", 0.504, 0.5022, 0.5627], ["Ga", 0.6613, 0.8292, 0.564], ["Ga", 0.4983, 0.0008, 0.5643], ["Ga", 0.6674, 0.3322, 0.5628], ["Ga", 0.8361, 0.671, 0.5604], ["Ga", 0.829, 0.1609, 0.5632], ["N", 0.1592, 0.6583, 0.5492], ["N", 0.3284, 0.0003, 0.553], ["N", 0.1679, 0.1696, 0.5514], ["N", 0.3379, 0.5078, 0.5516], ["N", 0.499, 0.8374, 0.5503], ["N", 0.5036, 0.3344, 0.5502], ["N", 0.6684, 0.6658, 0.5494], ["N", 0.8307, 0.9955, 0.5513], ["N", 0.666, 0.1676, 0.5493], ["N", 0.8353, 0.4994, 0.5515], ["N", 0.0049, 0.8375, 0.5507], ["N", 0.997, 0.3251, 0.5498], ["Ga", 0.166, 0.6658, 0.5107], ["Ga", 0.333, 0.0006, 0.5125], ["Ga", 0.1669, 0.1669, 0.5121], ["Ga", 0.3342, 0.5017, 0.5118], ["Ga", 0.5002, 0.8344, 0.5115], ["Ga", 0.5004, 0.333, 0.5113], ["Ga", 0.6663, 0.6667, 0.5108], ["Ga", 0.8329, 0.9992, 0.512], ["Ga", 0.6666, 0.1666, 0.511], ["Ga", 0.8333, 0.4993, 0.5113], ["Ga", 0.0017, 0.8352, 0.5114], ["Ga", 0.9993, 0.3315, 0.511], ["N", 0.0, 0.5, 0.4985], ["N", 0.1667, 0.8333, 0.4985], ["N", 0.0, 0.0, 0.4985], ["N", 0.1667, 0.3333, 0.4985], ["N", 0.3333, 0.6667, 0.4985], ["N", 0.3333, 0.1667, 0.4985], ["N", 0.5, 0.5, 0.4985], ["N", 0.6667, 0.8333, 0.4985], ["N", 0.5, 0.0, 0.4985], ["N", 0.6667, 0.3333, 0.4985], ["N", 0.8333, 0.6667, 0.4985], ["N", 0.8333, 0.1667, 0.4985], ["Ga", 0.0, 0.5, 0.4592], ["Ga", 0.1667, 0.8333, 0.4592], ["Ga", 0.0, 0.0, 0.4592], ["Ga", 0.1667, 0.3333, 0.4592], ["Ga", 0.3333, 0.6667, 0.4592], ["Ga", 0.3333, 0.1667, 0.4592], ["Ga", 0.5, 0.5, 0.4592], ["Ga", 0.6667, 0.8333, 0.4592], ["Ga", 0.5, 0.0, 0.4592], ["Ga", 0.6667, 0.3333, 0.4592], ["Ga", 0.8333, 0.6667, 0.4592], ["Ga", 0.8333, 0.1667, 0.4592], ["N", 0.1667, 0.6667, 0.4464], ["N", 0.3333, 1.0, 0.4464], ["N", 0.1667, 0.1667, 0.4464], ["N", 0.3333, 0.5, 0.4464], ["N", 0.5, 0.8333, 0.4464], ["N", 0.5, 0.3333, 0.4464], ["N", 0.6667, 0.6667, 0.4464], ["N", 0.8333, 1.0, 0.4464], ["N", 0.6667, 0.1667, 0.4464], ["N", 0.8333, 0.5, 0.4464], ["N", 0.0, 0.8333, 0.4464], ["N", 1.0, 0.3333, 0.4464], ["Ga", 0.1667, 0.6667, 0.4071], ["Ga", 0.3333, 1.0, 0.4071], ["Ga", 0.1667, 0.1667, 0.4071], ["Ga", 0.3333, 0.5, 0.4071], ["Ga", 0.5, 0.8333, 0.4071], ["Ga", 0.5, 0.3333, 0.4071], ["Ga", 0.6667, 0.6667, 0.4071], ["Ga", 0.8333, 1.0, 0.4071], ["Ga", 0.6667, 0.1667, 0.4071], ["Ga", 0.8333, 0.5, 0.4071], ["Ga", 0.0, 0.8333, 0.4071], ["Ga", 1.0, 0.3333, 0.4071], ["N", 0.0, 0.5, 0.3942], ["N", 0.1667, 0.8333, 0.3942], ["N", 0.0, 0.0, 0.3942], ["N", 0.1667, 0.3333, 0.3942], ["N", 0.3333, 0.6667, 0.3942], ["N", 0.3333, 0.1667, 0.3942], ["N", 0.5, 0.5, 0.3942], ["N", 0.6667, 0.8333, 0.3942], ["N", 0.5, 0.0, 0.3942], ["N", 0.6667, 0.3333, 0.3942], ["N", 0.8333, 0.6667, 0.3942], ["N", 0.8333, 0.1667, 0.3942], ["Ga", 0.0, 0.5, 0.3549], ["Ga", 0.1667, 0.8333, 0.3549], ["Ga", 0.0, 0.0, 0.3549], ["Ga", 0.1667, 0.3333, 0.3549], ["Ga", 0.3333, 0.6667, 0.3549], ["Ga", 0.3333, 0.1667, 0.3549], ["Ga", 0.5, 0.5, 0.3549], ["Ga", 0.6667, 0.8333, 0.3549], ["Ga", 0.5, 0.0, 0.3549], ["Ga", 0.6667, 0.3333, 0.3549], ["Ga", 0.8333, 0.6667, 0.3549], ["Ga", 0.8333, 0.1667, 0.3549], ["N", 0.1667, 0.6667, 0.342], ["N", 0.3333, 1.0, 0.342], ["N", 0.1667, 0.1667, 0.342], ["N", 0.3333, 0.5, 0.342], ["N", 0.5, 0.8333, 0.342], ["N", 0.5, 0.3333, 0.342], ["N", 0.6667, 0.6667, 0.342], ["N", 0.8333, 1.0, 0.342], ["N", 0.6667, 0.1667, 0.342], ["N", 0.8333, 0.5, 0.342], ["N", 0.0, 0.8333, 0.342], ["N", 1.0, 0.3333, 0.342], ["H", 0.3333, 1.0, 0.3215], ["H", 0.1667, 0.1667, 0.3215], ["H", 0.3333, 0.5, 0.3215], ["H", 0.5, 0.8333, 0.3215], ["H", 0.6667, 0.6667, 0.3215], ["H", 0.6667, 0.1667, 0.3215], ["H", 0.8333, 0.5, 0.3215], ["H", 0.0, 0.8333, 0.3215], ["H", 1.0, 0.3333, 0.3215], ["Ga", 0.999, 0.5073, 0.9988], ["Ga", 0.1779, 0.8283, 0.9989], ["Ga", 0.0043, 0.996, 0.0018], ["Ga", 0.1656, 0.3365, 0.0003], ["Ga", 0.3307, 0.6822, 0.0002], ["Ga", 0.3326, 0.1703, 0.0009], ["Ga", 0.5041, 0.51, 0.9989], ["Ga", 0.6705, 0.8444, 0.9993], ["Ga", 0.4816, 0.9745, 0.9979], ["Ga", 0.6549, 0.3239, 0.0023], ["Ga", 0.849, 0.6657, 0.9999], ["Ga", 0.8392, 0.1653, 0.0015], ["N", 0.1592, 0.6592, 0.015], ["N", 0.3348, 0.0071, 0.0131], ["N", 0.1678, 0.1724, 0.0131], ["N", 0.3329, 0.5076, 0.0105], ["N", 0.5042, 0.8287, 0.015], ["N", 0.4984, 0.3407, 0.0134], ["N", 0.6791, 0.6756, 0.0101], ["N", 0.8385, 0.0008, 0.0139], ["N", 0.6604, 0.155, 0.0102], ["N", 0.8234, 0.4864, 0.0135], ["N", 0.0106, 0.8332, 0.0135], ["N", 0.9986, 0.3364, 0.0124], ["Ga", 0.1656, 0.666, 0.0529], ["Ga", 0.3333, 0.0005, 0.0519], ["Ga", 0.167, 0.1676, 0.0522], ["Ga", 0.3333, 0.5019, 0.0511], ["Ga", 0.5005, 0.8329, 0.0529], ["Ga", 0.4995, 0.3346, 0.0524], ["Ga", 0.6692, 0.6688, 0.0509], ["Ga", 0.8335, 0.9993, 0.0526], ["Ga", 0.6649, 0.1637, 0.0513], ["Ga", 0.8328, 0.4984, 0.0523], ["Ga", 0.0022, 0.8332, 0.0521], ["Ga", 1.0, 0.3347, 0.0519], ["N", 0.0, 0.5, 0.065], ["N", 0.1667, 0.8333, 0.065], ["N", 0.0, 0.0, 0.065], ["N", 0.1667, 0.3333, 0.065], ["N", 0.3333, 0.6667, 0.065], ["N", 0.3333, 0.1667, 0.065], ["N", 0.5, 0.5, 0.065], ["N", 0.6667, 0.8333, 0.065], ["N", 0.5, 0.0, 0.065], ["N", 0.6667, 0.3333, 0.065], ["N", 0.8333, 0.6667, 0.065], ["N", 0.8333, 0.1667, 0.065], ["Ga", 0.0, 0.5, 0.1043], ["Ga", 0.1667, 0.8333, 0.1043], ["Ga", 0.0, 0.0, 0.1043], ["Ga", 0.1667, 0.3333, 0.1043], ["Ga", 0.3333, 0.6667, 0.1043], ["Ga", 0.3333, 0.1667, 0.1043], ["Ga", 0.5, 0.5, 0.1043], ["Ga", 0.6667, 0.8333, 0.1043], ["Ga", 0.5, 0.0, 0.1043], ["Ga", 0.6667, 0.3333, 0.1043], ["Ga", 0.8333, 0.6667, 0.1043], ["Ga", 0.8333, 0.1667, 0.1043], ["N", 0.1667, 0.6667, 0.1172], ["N", 0.3333, 1.0, 0.1172], ["N", 0.1667, 0.1667, 0.1172], ["N", 0.3333, 0.5, 0.1172], ["N", 0.5, 0.8333, 0.1172], ["N", 0.5, 0.3333, 0.1172], ["N", 0.6667, 0.6667, 0.1172], ["N", 0.8333, 1.0, 0.1172], ["N", 0.6667, 0.1667, 0.1172], ["N", 0.8333, 0.5, 0.1172], ["N", 0.0, 0.8333, 0.1172], ["N", 1.0, 0.3333, 0.1172], ["Ga", 0.1667, 0.6667, 0.1565], ["Ga", 0.3333, 1.0, 0.1565], ["Ga", 0.1667, 0.1667, 0.1565], ["Ga", 0.3333, 0.5, 0.1565], ["Ga", 0.5, 0.8333, 0.1565], ["Ga", 0.5, 0.3333, 0.1565], ["Ga", 0.6667, 0.6667, 0.1565], ["Ga", 0.8333, 1.0, 0.1565], ["Ga", 0.6667, 0.1667, 0.1565], ["Ga", 0.8333, 0.5, 0.1565], ["Ga", 0.0, 0.8333, 0.1565], ["Ga", 1.0, 0.3333, 0.1565], ["N", 0.0, 0.5, 0.1694], ["N", 0.1667, 0.8333, 0.1694], ["N", 0.0, 0.0, 0.1694], ["N", 0.1667, 0.3333, 0.1694], ["N", 0.3333, 0.6667, 0.1694], ["N", 0.3333, 0.1667, 0.1694], ["N", 0.5, 0.5, 0.1694], ["N", 0.6667, 0.8333, 0.1694], ["N", 0.5, 0.0, 0.1694], ["N", 0.6667, 0.3333, 0.1694], ["N", 0.8333, 0.6667, 0.1694], ["N", 0.8333, 0.1667, 0.1694], ["Ga", 0.0, 0.5, 0.2087], ["Ga", 0.1667, 0.8333, 0.2087], ["Ga", 0.0, 0.0, 0.2087], ["Ga", 0.1667, 0.3333, 0.2087], ["Ga", 0.3333, 0.6667, 0.2087], ["Ga", 0.3333, 0.1667, 0.2087], ["Ga", 0.5, 0.5, 0.2087], ["Ga", 0.6667, 0.8333, 0.2087], ["Ga", 0.5, 0.0, 0.2087], ["Ga", 0.6667, 0.3333, 0.2087], ["Ga", 0.8333, 0.6667, 0.2087], ["Ga", 0.8333, 0.1667, 0.2087], ["N", 0.1667, 0.6667, 0.2215], ["N", 0.3333, 1.0, 0.2215], ["N", 0.1667, 0.1667, 0.2215], ["N", 0.3333, 0.5, 0.2215], ["N", 0.5, 0.8333, 0.2215], ["N", 0.5, 0.3333, 0.2215], ["N", 0.6667, 0.6667, 0.2215], ["N", 0.8333, 1.0, 0.2215], ["N", 0.6667, 0.1667, 0.2215], ["N", 0.8333, 0.5, 0.2215], ["N", 0.0, 0.8333, 0.2215], ["N", 1.0, 0.3333, 0.2215], ["H", 0.3333, 1.0, 0.242], ["H", 0.1667, 0.1667, 0.242], ["H", 0.3333, 0.5, 0.242], ["H", 0.5, 0.8333, 0.242], ["H", 0.6667, 0.6667, 0.242], ["H", 0.6667, 0.1667, 0.242], ["H", 0.8333, 0.5, 0.242], ["H", 0.0, 0.8333, 0.242], ["H", 1.0, 0.3333, 0.242], ["O", 0.2421, 0.2557, 0.8468], ["B", 0.5193, 0.5823, 0.8899], ["B", 0.1903, 0.7146, 0.7584], ["O", 0.0511, 0.122, 0.9129], ["B", 0.0722, 0.3549, 0.8955], ["B", 0.5065, 0.503, 0.9373], ["B", 0.6159, 0.9261, 0.6886], ["O", 0.2742, 0.1758, 0.7424], ["O", 0.1463, 0.2475, 0.714], ["O", 0.2178, 0.7143, 0.6381], ["O", 0.1311, 0.3156, 0.9616], ["O", 0.3279, 0.826, 0.9773], ["B", 0.4124, 0.1239, 0.6668], ["O", 0.7111, 0.0284, 0.6725], ["O", 0.8364, 0.4591, 0.758], ["O", 0.6897, 0.6579, 0.6511], ["B", 0.4296, 0.3591, 0.613], ["O", 0.2036, 0.0975, 0.883], ["B", 0.1338, 0.2902, 0.6892], ["O", 0.2062, 0.0248, 0.8112], ["O", 0.5526, 0.4917, 0.8784], ["B", 0.53, 0.3912, 0.8603], ["B", 0.1769, 0.1466, 0.7221], ["B", 0.6695, 0.1643, 0.6017], ["O", 0.7289, 0.598, 0.7667], ["O", 0.6996, 0.4143, 0.7963], ["B", 0.9414, 0.6752, 0.6127], ["B", 0.1284, 0.6098, 0.712], ["B", 0.2943, 0.8266, 0.8962], ["Ga", 0.2178, 0.787, 0.67], ["O", 0.0101, 0.2845, 0.6823], ["O", 0.6927, 0.3079, 0.6023], ["O", 0.3165, 0.8263, 0.7535], ["O", 0.9076, 0.5881, 0.6335], ["O", 0.4607, 0.8399, 0.8538], ["O", 0.0401, 0.2808, 0.8428], ["B", 0.9409, 0.7617, 0.6932], ["O", 0.8118, 0.368, 0.9376], ["O", 0.9165, 0.6974, 0.7166], ["O", 0.1529, 0.2595, 0.7926], ["O", 0.672, 0.4389, 0.7156], ["O", 0.8648, 0.8163, 0.6819], ["B", 0.5793, 0.3796, 0.811], ["B", 0.7995, 0.7386, 0.7674], ["O", 0.2035, 0.8141, 0.9158], ["O", 0.0752, 0.3924, 0.6394], ["O", 0.4147, 0.3797, 0.6395], ["O", 0.1156, 0.6938, 0.7808], ["O", 0.0068, 0.0181, 0.6007], ["B", 0.2039, 0.7419, 0.6129], ["O", 0.499, 0.2125, 0.7307], ["O", 0.1767, 0.3853, 0.5985], ["B", 0.5803, 0.4918, 0.7197], ["B", 0.1544, 0.3022, 0.8565], ["B", 0.2945, 0.2005, 0.8671], ["O", 0.3773, 0.973, 0.8296], ["Ga", 0.1403, 0.0007, 0.6745], ["Ga", 0.8815, 0.5207, 0.7238], ["O", 0.0097, 0.5261, 0.6986], ["Ga", 0.6626, 0.667, 0.616], ["B", 0.1002, 0.0405, 0.902], ["B", 0.0974, 0.6799, 0.8079], ["O", 0.6032, 0.2959, 0.963], ["B", 0.0189, 0.197, 0.7837], ["O", 0.7232, 0.2634, 0.7113], ["B", 0.566, 0.7051, 0.7105], ["O", 0.499, 0.6707, 0.8737], ["O", 0.8358, 0.2948, 0.8404], ["O", 0.0446, 0.9036, 0.9088], ["O", 0.9607, 0.6635, 0.9148], ["B", 0.4432, 0.7556, 0.8755], ["O", 0.4937, 0.374, 0.9317], ["O", 0.8467, 0.3121, 0.6552], ["O", 0.79, 0.1591, 0.5997], ["O", 0.7719, 0.8355, 0.7547], ["O", 0.957, 0.0673, 0.7708], ["O", 0.5487, 0.1873, 0.663], ["O", 0.3652, 0.7533, 0.8974], ["Ga", 0.9277, 0.373, 0.8086], ["O", 0.3576, 0.236, 0.6003], ["O", 0.512, 0.5448, 0.9631], ["O", 0.3111, 0.9084, 0.8744], ["O", 0.9576, 0.6443, 0.9731], ["O", 0.946, 0.3118, 0.8834], ["O", 0.0094, 0.985, 0.966], ["O", 0.454, 0.4027, 0.731], ["B", 0.4096, 0.2645, 0.7357], ["O", 0.2518, 0.7082, 0.6993], ["B", 0.0705, 0.796, 0.9126], ["O", 0.6462, 0.1229, 0.9461], ["O", 0.0827, 0.7529, 0.6029], ["O", 0.1213, 0.6069, 0.7394], ["B", 0.9856, 0.9849, 0.6271], ["O", 0.4332, 0.2538, 0.8674], ["O", 0.1214, 0.0226, 0.7095], ["O", 0.3105, 0.9835, 0.6671], ["O", 0.9174, 0.8299, 0.7825], ["O", 0.3537, 0.2027, 0.9644], ["O", 0.3414, 0.1992, 0.6724], ["O", 0.5297, 0.4842, 0.5998], ["B", 0.2433, 0.9347, 0.8207], ["Ga", 0.2689, 0.206, 0.8055], ["B", 0.8019, 0.7839, 0.6574], ["O", 0.1466, 0.7939, 0.8241], ["O", 0.001, 0.4546, 0.6001], ["B", 0.7572, 0.4922, 0.7736], ["O", 0.6032, 0.4216, 0.8373], ["O", 0.64, 0.927, 0.9676], ["O", 0.6132, 0.8014, 0.6899], ["O", 0.9385, 0.2591, 0.7851], ["B", 0.0976, 0.4057, 0.9481], ["O", 0.5239, 0.9532, 0.7027], ["O", 0.2423, 0.3442, 0.6711], ["B", 0.4751, 0.2873, 0.9527], ["O", 0.4529, 0.3148, 0.7991], ["O", 0.068, 0.4964, 0.9615], ["O", 0.1841, 0.3641, 0.8813], ["Ga", 0.0144, 0.1237, 0.9478], ["Ga", 0.4103, 0.8145, 0.7254], ["O", 0.5374, 0.0606, 0.5992], ["O", 0.5131, 0.5905, 0.9173], ["B", 0.7127, 0.0559, 0.9569], ["B", 0.8911, 0.9289, 0.7699], ["B", 0.6271, 0.2959, 0.7196], ["B", 0.087, 0.4078, 0.6122], ["Ga", 0.8483, 0.4092, 0.6245], ["O", 0.6193, 0.6163, 0.7096], ["O", 0.8569, 0.1412, 0.962], ["O", 0.2959, 0.7662, 0.5929], ["Ga", 0.9473, 0.5523, 0.9416], ["O", 0.8367, 0.6796, 0.5981], ["O", 0.0916, 0.4048, 0.9211], ["O", 0.8567, 0.8736, 0.6352], ["Ga", 0.6938, 0.178, 0.6788], ["O", 0.0603, 0.7998, 0.6766], ["O", 0.0906, 0.057, 0.645], ["O", 0.4738, 0.6942, 0.7293], ["B", 0.3321, 0.3077, 0.6605], ["B", 0.9809, 0.3311, 0.6595], ["B", 0.3857, 0.9083, 0.8522], ["O", 0.0299, 0.5501, 0.8191], ["B", 0.9333, 0.2942, 0.8558], ["B", 0.6946, 0.2653, 0.947], ["O", 0.6048, 0.7654, 0.5974]]}, "definitions": "The barrier for holes is the channel's valence edge less the insulator's, and that for electrons is the insulator's conduction edge less the channel's. By our own rule, the glass's valence edge passes over one filled level for every 20 anions, which in oxides usually puts it 0.2 to 0.7 eV under the highest, and with nitrogen can put it further. Its conduction edge passes over up to as many empty levels that are spread over fewer than ten atoms.", "run_times": ["r²SCAN and HSE06 on the channel's crystal (4 atoms): 11 s on 16 vCPUs (Intel Xeon).", "melt, quench and vibrations of the glass with PET-MAD, 6 runs (125 atoms): 2,981 to 3,086 s each on 4 vCPUs (AMD EPYC).", "r²SCAN relaxation of the glass in the DFT code, 6 runs (125 atoms): 548 to 1,232 s each on 16 vCPUs (AMD EPYC, Intel Xeon).", "levels of the glass in the DFT code, once with HSE06 and twice with dielectric-dependent PBE0, 6 runs (125 atoms): 271 to 444 s each on 16 vCPUs (AMD EPYC).", "melt and quench of the insulator on the channel with PET-MAD, 10 runs (312 atoms): 789 to 1,747 s each on 16 vCPUs (AMD EPYC, Intel Xeon).", "r²SCAN relaxation of the stack in the DFT code, 10 runs (402 atoms): 391 to 982 s each on 16 vCPUs (AMD EPYC, Intel Xeon)."]}